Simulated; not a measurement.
{"material": "amorphous C₆₈H₃₂ at 1.887 g/cm³", "family": "covalent amorphous films", "design": {"base": "C", "second": "H", "second_percent": 32, "third": null, "third_percent": 0, "fourth": null, "fourth_percent": 0, "packing": 69}, "nominal_atomic_percent": {"C": 68.0, "H": 32.0}, "method": "One cell of this glass, which learned potentials quenched from the melt and DFT then relaxed. One cell's values scatter about the glass's. Springs hindered gas molecules from forming while it was hot, and where there is Si they also hinder any O from bonding to C or H. The density is an input. So fast a quench leaves far more dangling bonds than a real film has, and the composition may really crystallise or unmix. VASP then calculated the cells in r²SCAN+rVV10 at one k-point, without spin. A cell counts as relaxed if no force is over 0.15 eV/Å. A learned potential proposes how the ions follow a strain or a field, and directions in which it slides are pinned. That can leave one cell's modulus a fifth too high. The moduli are Voigt's averages, an upper bound. Neighbours are counted within 0.4 Å of the sum of their covalent radii but not across four-membered rings, and their means are over the atoms other than hydrogen. The mean bond length averages each kind of bond's median, and leaves out bonds to hydrogen. The formation energy is from the elements' crystals and molecules, whose runs had their own cutoff and k-meshes, with no correction. The electrons' responses are plain r²SCAN's. The spectrum is of independent electrons on a finer mesh, with the empty bands raised by HSE06's shift. The index is at 633 nm, from ε∞ in a finite field, with that spectrum's dispersion. A defect's absorption can pull a cell's index below √ε∞.", "check_against_measurements": {"summary": "Against measurements on deposited films, at their measured densities, this method's mean error, and its root-mean-square error in a change, were: Young's modulus 15% high and 31% (9 cases, and 4 with no value); index 31% high and 76% (10 cases, and 7 with no value); dielectric constant κ 4% low and 23% (13 cases, and 1 with no value). Over amorphous materials of all sorts, they were 1% high and 2% for 50 bond lengths, and 1% high and 13% for 53 coordination numbers. The index did no better than predicting no change. No formation energy or thermal conductivity was compared.", "properties": {"Young's modulus": {"bar": "missed, with an error in a change of 31%, against a bar of 22% and 143% for predicting no change", "least_change_taken_as_resolved": "37%"}, "dielectric constant κ": {"bar": "missed, with an error in a change of 23%, against a bar of 15% and 40% for predicting no change", "least_change_taken_as_resolved": "27%"}, "mean bond length": {"bar": "missed, with an error in a change of 2.7% among films, against a bar of 2% and 22% for predicting no change", "least_change_taken_as_resolved": "4%"}, "mean coordination number": {"bar": "missed, with an error in a change of 13% (15% among films), against a bar of 10% and 69% for predicting no change", "least_change_taken_as_resolved": "17%"}}, "failed": {"refractive index": "an error in a change of 76%, against a bar of 3.5% and 18% for predicting no change"}}, "atoms_in_the_cell": {"C": 89, "H": 42}, "density_g_per_cm3": 1.887, "youngs_modulus_gpa": 95.862, "mean_coordination": 3.124, "mean_bond_length_angstrom": 1.42, "formation_energy_ev_per_atom": 0.239, "pressure_gpa": 7.586, "bulk_modulus_gpa": 98.87, "shear_modulus_gpa": 35.812, "failures": [], "structure_from_the_learned_potential": {"cubic_cell_side_angstrom": 9.926, "positions_angstrom": {"C": [[1.925, 0.466, 2.513], [3.284, 6.796, 1.484], [9.923, 1.892, 6.78], [2.12, 5.252, 2.996], [9.357, 6.939, 8.287], [5.867, 1.831, 6.268], [4.156, 9.798, 3.224], [3.856, 4.093, 9.445], [6.767, 0.566, 8.174], [1.046, 8.723, 9.001], [5.765, 6.015, 2.57], [0.103, 2.153, 8.191], [0.975, 2.489, 5.875], [2.021, 1.852, 5.359], [5.166, 4.618, 7.506], [8.334, 4.011, 5.434], [3.453, 9.865, 8.359], [7.524, 8.029, 1.847], [5.791, 0.547, 0.643], [2.206, 8.023, 9.57], [4.31, 7.097, 5.822], [8.723, 1.185, 0.229], [6.399, 9.49, 4.176], [7.649, 9.526, 1.801], [3.529, 8.735, 9.216], [8.416, 0.132, 5.508], [4.57, 5.475, 3.114], [4.471, 8.372, 5.157], [0.081, 8.764, 6.813], [9.237, 7.148, 3.493], [9.011, 1.484, 2.648], [4.444, 7.119, 0.819], [6.517, 7.743, 5.992], [7.41, 5.101, 9.043], [8.187, 6.815, 7.486], [1.381, 9.572, 3.499], [1.06, 3.174, 0.269], [4.277, 0.82, 7.719], [6.01, 5.671, 7.148], [4.567, 4.59, 4.292], [5.166, 4.213, 8.858], [7.033, 6.085, 3.187], [5.661, 1.028, 7.464], [5.226, 2.931, 5.807], [1.178, 2.677, 8.887], [9.576, 6.062, 9.351], [7.892, 7.103, 2.865], [3.874, 4.849, 5.454], [3.353, 5.897, 2.559], [8.67, 8.864, 6.209], [2.886, 5.01, 8.778], [5.634, 6.728, 6.296], [9.484, 4.609, 5.695], [6.312, 4.438, 9.58], [8.894, 1.546, 8.818], [8.273, 0.36, 2.943], [4.285, 3.23, 1.866], [3.328, 6.175, 5.668], [8.035, 9.833, 0.371], [7.83, 7.777, 6.47], [5.374, 3.421, 4.456], [6.209, 0.161, 1.861], [2.061, 3.626, 1.114], [4.63, 8.131, 9.75], [6.126, 8.359, 9.605], [6.631, 7.61, 0.899], [1.605, 4.186, 2.37], [7.24, 5.834, 7.854], [5.607, 2.941, 2.1], [8.75, 4.188, 0.883], [3.28, 0.52, 2.344], [5.659, 6.723, 1.373], [0.892, 3.98, 5.787], [3.593, 8.995, 4.253], [6.059, 2.827, 3.413], [5.817, 8.693, 5.172], [6.665, 9.852, 9.546], [3.486, 3.61, 0.762], [9.175, 1.896, 1.327], [8.628, 5.185, 9.772], [0.195, 8.131, 8.133], [2.212, 8.83, 4.294], [5.565, 9.867, 3.099], [9.652, 3.213, 0.89], [4.297, 3.901, 6.516], [8.753, 1.175, 6.52], [7.741, 0.047, 4.219], [2.09, 7.558, 1.09], [8.073, 1.012, 7.817]], "H": [[2.198, 0.813, 5.557], [6.474, 7.846, 8.703], [0.566, 6.126, 9.901], [0.609, 8.029, 6.184], [2.307, 6.425, 5.431], [7.399, 4.535, 5.517], [9.47, 5.661, 5.949], [2.441, 0.198, 8.103], [9.369, 2.108, 3.456], [8.275, 2.968, 5.182], [7.868, 3.993, 1.473], [1.562, 4.31, 5.001], [2.267, 7.115, 8.981], [0.663, 3.82, 2.761], [9.278, 7.829, 4.338], [4.878, 1.035, 0.365], [2.023, 8.425, 1.733], [2.345, 4.641, 7.916], [1.172, 7.008, 1.257], [3.68, 3.117, 2.752], [2.144, 2.705, 8.408], [1.327, 4.391, 6.702], [3.69, 1.495, 7.116], [1.801, 8.184, 5.045], [1.569, 5.678, 3.819], [3.658, 1.117, 1.542], [6.927, 2.223, 3.602], [7.314, 5.396, 3.961], [6.273, 2.637, 1.314], [1.067, 9.801, 8.959], [8.676, 9.049, 9.889], [0.644, 9.683, 6.741], [2.14, 5.306, 9.499], [2.749, 2.375, 4.751], [3.443, 5.876, 8.428], [3.48, 3.402, 7.026], [1.295, 1.014, 1.836], [0.06, 7.463, 2.777], [9.484, 6.153, 3.849], [0.319, 9.516, 3.633], [6.619, 1.465, 5.596], [6.297, 4.277, 0.706]]}}, "structure_relaxed_by_dft": {"cubic_cell_side_angstrom": 9.926, "positions_angstrom": {"C": [[1.904, 0.484, 2.636], [3.3, 6.803, 1.517], [9.862, 1.987, 6.798], [2.166, 5.247, 3.051], [9.359, 6.967, 8.326], [5.861, 1.756, 6.202], [4.15, 9.807, 3.289], [3.855, 4.102, 9.43], [6.729, 0.57, 8.168], [1.036, 8.751, 9.08], [5.79, 6.026, 2.585], [0.027, 2.267, 8.206], [0.939, 2.555, 5.902], [1.953, 1.886, 5.362], [5.209, 4.547, 7.477], [8.346, 4.033, 5.321], [3.418, 9.762, 8.27], [7.517, 8.058, 1.819], [5.736, 0.523, 0.646], [2.179, 8.004, 9.62], [4.362, 7.017, 5.782], [8.675, 1.239, 0.226], [6.414, 9.446, 4.166], [7.629, 9.56, 1.791], [3.505, 8.698, 9.201], [8.406, 0.161, 5.53], [4.602, 5.493, 3.14], [4.501, 8.311, 5.16], [0.03, 8.864, 6.924], [9.288, 7.175, 3.392], [9.063, 1.472, 2.65], [4.447, 7.125, 0.839], [6.573, 7.659, 5.932], [7.425, 5.104, 9.046], [8.226, 6.796, 7.47], [1.376, 9.57, 3.622], [1.043, 3.217, 0.291], [4.246, 0.698, 7.598], [6.068, 5.593, 7.102], [4.582, 4.57, 4.287], [5.18, 4.206, 8.845], [7.088, 6.069, 3.137], [5.631, 0.961, 7.406], [5.241, 2.866, 5.753], [1.128, 2.76, 8.887], [9.569, 6.102, 9.414], [7.919, 7.111, 2.808], [3.884, 4.783, 5.452], [3.384, 5.902, 2.587], [8.644, 8.898, 6.239], [2.909, 5.031, 8.73], [5.702, 6.622, 6.21], [9.481, 4.667, 5.579], [6.309, 4.462, 9.582], [8.829, 1.623, 8.831], [8.307, 0.341, 2.941], [4.302, 3.19, 1.831], [3.355, 6.113, 5.727], [7.997, 9.87, 0.358], [7.876, 7.738, 6.431], [5.374, 3.374, 4.407], [6.186, 0.177, 1.867], [2.067, 3.666, 1.122], [4.614, 8.125, 9.747], [6.108, 8.358, 9.574], [6.632, 7.623, 0.873], [1.637, 4.188, 2.413], [7.279, 5.801, 7.833], [5.628, 2.934, 2.047], [8.731, 4.21, 0.92], [3.256, 0.529, 2.422], [5.671, 6.736, 1.38], [0.878, 4.045, 5.814], [3.604, 8.979, 4.311], [6.066, 2.79, 3.373], [5.856, 8.621, 5.14], [6.633, 9.858, 9.535], [3.487, 3.618, 0.743], [9.173, 1.917, 1.345], [8.623, 5.209, 9.807], [0.153, 8.188, 8.214], [2.22, 8.804, 4.383], [5.559, 9.886, 3.129], [9.645, 3.241, 0.933], [4.326, 3.82, 6.504], [8.702, 1.244, 6.539], [7.778, 0.018, 4.196], [2.1, 7.579, 1.152], [8.032, 1.048, 7.813]], "H": [[2.094, 0.835, 5.542], [6.465, 7.853, 8.672], [0.524, 6.215, 0.09], [0.615, 8.175, 6.288], [2.305, 6.363, 5.639], [7.401, 4.546, 5.342], [9.451, 5.738, 5.746], [2.403, 0.034, 7.957], [9.456, 2.08, 3.461], [8.296, 2.97, 5.152], [7.833, 3.997, 1.484], [1.637, 4.361, 5.104], [2.182, 7.081, 9.047], [0.716, 3.793, 2.83], [9.314, 7.626, 4.387], [4.777, 0.918, 0.358], [2.055, 8.454, 1.793], [2.532, 4.698, 7.77], [1.184, 7.027, 1.352], [3.705, 3.071, 2.728], [2.075, 2.803, 8.364], [1.197, 4.448, 6.786], [3.663, 1.293, 6.904], [1.827, 8.122, 5.118], [1.642, 5.654, 3.905], [3.616, 1.107, 1.595], [6.929, 2.177, 3.583], [7.421, 5.351, 3.864], [6.314, 2.707, 1.251], [1.094, 9.835, 9.062], [8.649, 9.095, 9.871], [0.567, 9.803, 6.887], [2.047, 5.244, 9.347], [2.688, 2.385, 4.738], [3.468, 5.944, 8.517], [3.541, 3.275, 7.027], [1.257, 1.029, 1.97], [0.035, 7.736, 2.753], [9.665, 6.157, 3.478], [0.313, 9.515, 3.774], [6.603, 1.376, 5.521], [6.272, 4.341, 0.716]]}}, "run_times": ["melt and quenches on learned NEPs in LAMMPS, and an anneal on PET-MAD-S 1.6, 6 runs (131 to 132 atoms): 4,534 to 11,107 s each on 4 vCPUs (AMD EPYC, Intel Xeon).", "r²SCAN+rVV10 relaxation in VASP, 5 runs (131 to 132 atoms): 330 to 842 s each on 16 vCPUs (AMD EPYC, Intel Xeon).", "a step, with no result, 3 runs: 70 to 73 s each on 16 vCPUs (AMD EPYC).", "r²SCAN+rVV10 elastic constants in VASP, 5 runs (131 to 132 atoms): 614 to 3,590 s each on 16 vCPUs (AMD EPYC, Intel Xeon).", "HSE06 levels in VASP, 3 runs (131 atoms): 116 to 245 s each on 16 vCPUs (AMD EPYC).", "r²SCAN optical spectrum in VASP, 3 runs (131 atoms): 331 to 605 s each on 16 vCPUs (AMD EPYC, Intel Xeon)."]}